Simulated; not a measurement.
{"formula": "RbH2PO4", "space_group": "I-42d", "property": "relaxed structure and ground state", "method": {"name": "revPBE", "program": "dft", "in_general": "The crystal is relaxed with density functional theory in a plane-wave PAW code, using revPBE, a GGA functional, with spin. DFT starts from a learned potential's guess (PET-MAD or PET-OMat) where that lies near the starting structure, and from the starting structure too where the guess goes far. A few collinear magnetic orders are tried wherever a moment survives, and the relaxation keeps the starting symmetry unless such an order lowers it. All this is at 0 K, for perfectly ordered crystals, without zero-point energy, spin–orbit coupling, a Hubbard U or long-range dispersion forces.", "caveats": ["In the real crystal, the H of each of the shortest hydrogen bonds lies in one of two places at random. Here it lies midway between them."]}, "values": {"volume_Å3_per_atom": 14.61, "density_g_per_cm3": 2.59, "formation_energy_eV_per_atom": -1.693, "band_gap_eV": 5.38, "least_direct_gap_eV": 5.4, "magnetic_order": "none"}, "structure": {"cell": {"a": 7.872, "c": 7.542}, "sites": [["Rb", "4a", 0, 0, 0], ["H", "8d", 0.3761, 0.25, 0.125], ["P", "4b", 0, 0, 0.5], ["O", "16e", 0.0962, 0.6313, 0.8694]], "relaxed_in": "revPBE", "starting_structure": "a calculated one from the Materials Project", "before_relaxation": {"space_group": "I-42d", "cell": {"a": 7.63, "c": 7.481}, "sites": [["Rb", "4a", 0, 0, 0], ["H", "8d", 0.3651, 0.25, 0.125], ["P", "4b", 0, 0, 0.5], ["O", "16e", 0.0918, 0.6406, 0.8681]]}}, "notes_on_the_results": {"notes": ["Relaxed RbH₂PO₄: space group I-42d, 16 atoms in the primitive cell, 14.61 Å³ per atom, 2.59 g/cm³", "Neighbours: Rb has 8 O (4 at 3.14 and 4 at 3.16 Å). H has 2 O at 1.21 Å (174° apart). P has 4 O at 1.57 Å. O has 1 H at 1.21 Å, 1 P at 1.57 Å and 2 Rb at 3.14 and 3.16 Å.", "Formation energy: −1.693 eV per atom, from bcc Rb (space group Im-3m), H₂ molecules, black P (space group Cmce; measured enthalpies start from red P or else from white P, which lies higher) and O₂ molecules.", "Magnetism: no moments survive from a start with parallel spins.", "Band gap (revPBE): 5.38 eV, indirect, from a point near k = (0.33, 0.33, 0) to Γ. The least direct gap is 5.40 eV, at Γ. Here k is in the reciprocal axes of the conventional cell."]}, "run_times": {"this_calculation": ["The learned potential PET-MAD, first guess at the structure, which DFT may not use (16 atoms): 11 s on 4 vCPUs (AMD EPYC).", "revPBE single point, 2 runs (16 atoms): 9 s (192 k-points) and 12 s (45 k-points, spin-polarised) on 4 vCPUs (Intel Xeon).", "revPBE relaxation (16 atoms, 45 k-points, 10 steps): 42 s on 4 vCPUs (Intel Xeon).", "revPBE single point with band energies, 2 runs (16 atoms, 45 k-points): 8 s (bands at 11 k-points) and 14 s (bands at 35 k-points) on 4 vCPUs (Intel Xeon).", "Together these used 6.4 vCPU-minutes."]}}